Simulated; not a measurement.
{"formula": "K2VF5·H2O", "space_group": "C2/c", "property": "electric field gradients and quadrupole couplings", "method": {"name": "r²SCAN+U (U = 1 eV on V)", "program": "dft", "known_error": "In our tests on 74 crystals, none a known magnet or with a U, 83 quadrupole couplings lay typically 10% from the measured ones, but small ones can be far off, and in four salts with nearly degenerate d orbitals Fe's Mössbauer splittings were mostly 1.6 to 3 times too large."}, "notes": ["The gradients are for atoms at rest. Vzz is the tensor's principal value of largest size. A coupling is the size of eQVzz/h, for the isotope's tabulated quadrupole moment Q (Stone, IAEA, INDC(NDS)-0833, 2021). A site's number counts its element's sites in the structure's order.", "The gradients are those of the magnetic state, whose order, uneven filling of the orbitals or slight distortion can give a site a gradient or an asymmetry that the structure's symmetry forbids. Where it makes a site's atoms differ, the largest is given. An NQR line leaves out the hyperfine field of that order, which would split it.", "Our tests had no ²H. Where water or a CH₃, NH₃ or NH₄ group turns, a measured coupling is an average, and can be far smaller.", "The remaining notes are on the crystal's structure and ground state.", "In our tests on five chlorides and bromides, the gap in r²SCAN with a U was up to 1.5 eV too narrow. We have tested no fluoride, whose gap may be several eV too narrow.", "r²SCAN+U can choose the wrong magnetic order, or give one to a crystal that really has none."], "caution": "Some of these results are doubtful; see the notes after them.", "structure": {"cell": {"a": 9.617, "b": 7.991, "c": 7.845, "beta": 98.14}, "sites": [["K", "8f", 0.1994, 0.0047, 0.0367], ["V", "4e", 0, 0.2977, 0.25], ["O", "4e", 0, 0.5587, 0.25], ["H", "8f", 0.0297, 0.3729, 0.6574], ["F", "4e", 0, 0.0501, 0.25], ["F", "8f", 0.0807, 0.2958, 0.4893], ["F", "8f", 0.1846, 0.3036, 0.1865]], "relaxed_in": "r²SCAN+U (U = 1 eV on V)", "starting_structure": "a measured one from the Crystallography Open Database"}, "values": {"sites": {"K": {"Vzz_1e21_V_per_m2": -1.2, "asymmetry": 0.84, "isotope": "39K", "quadrupole_coupling_size_MHz": 1.74, "highest_NQR_line_MHz": 0.97}, "V": {"Vzz_1e21_V_per_m2": -9.16, "asymmetry": 0.25, "Vzz_axis": "along b (along its bonds to F and O)", "isotope": "51V", "quadrupole_coupling_size_MHz": 11.5, "highest_NQR_line_MHz": 2.45}, "O": {"Vzz_1e21_V_per_m2": -13.6, "asymmetry": 0.65, "isotope": "17O", "quadrupole_coupling_size_MHz": 8.44, "highest_NQR_line_MHz": 2.37}, "H": {"Vzz_1e21_V_per_m2": 3.2, "asymmetry": 0.14, "isotope": "2H", "quadrupole_coupling_size_MHz": 0.221, "highest_NQR_line_MHz": 0.173}, "F1": {"Vzz_1e21_V_per_m2": 5.73, "asymmetry": 0.03}, "F2": {"Vzz_1e21_V_per_m2": 6.1, "asymmetry": 0.48}, "F3": {"Vzz_1e21_V_per_m2": 5.34, "asymmetry": 0.56}}}, "ground_state": {"method": "r²SCAN+U", "program": "dft", "energy_above_hull_meV_per_atom": 0, "magnetic_order": "ferromagnetic", "kind_of_order_is_decided_in_this_method": false}, "notes_on_the_results": {"notes": ["By Löwdin's projections, V's d orbitals hold 3.12 electrons, and dxy + dx²−y² − (dxz + dyz)/2 − dz² is −0.77, with z along the axis of Vzz. These counts move charge from anions to cations, so they compare only between sites with like neighbours, and to about 0.03 electron. A positive imbalance makes Vzz more positive, but uneven p orbitals, which aren't counted, often outweigh it.", "Where the asymmetry is near 1, Vzz's sign and axis say little.", "The remaining notes are on the crystal's structure and ground state.", "The magnetic order is undecided, since the lowest states are too close to rank with confidence.", "The electrons with a U may settle in several states, and this is the lowest that a search found in this cell."]}, "run_times": {"this_property": ["r²SCAN+U single point with electric field gradients (22 atoms, 144 k-points, spin-polarised): 32 s on 16 vCPUs (AMD EPYC).", "r²SCAN+U single point (22 atoms, 144 k-points, spin-polarised): 33 s on 16 vCPUs (AMD EPYC).", "Together these used 17 vCPU-minutes."]}}